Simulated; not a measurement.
{"formula": "Ag4Au3In", "space_group": "C2/m", "property": "relaxed structure and formation energy", "method": {"name": "r²SCAN", "program": "dft", "known_error": "On alloys and other crystals with few anions or none in our tests, it missed measured formation enthalpies by 0.05 eV per atom and volumes by 1.5% on average. Its competing phases and elements may have used any of our builds. Put on one zero, their energies agreed within 0.13 meV per atom in nine of ten, but about one magnetic run in fifty ended in another state."}, "notes": ["A learned potential took the relaxation's first steps, and DFT finished it. No distortion of lower symmetry was looked for, except any that an order of spins or orbitals brings, so the crystal may be unstable against one.", "The values with spin–orbit coupling rest on a further run, with no atom moved. All the others leave it out.", "The hull is built from a list of measured and predicted phases of these elements, in the same method. Most of those were relaxed by a learned potential and then loosely by DFT, which in a few left the potential's cell as it was.", "In our tests the cohesive energies of 22 transition metals missed by 0.4 eV per atom on average, and a compound carries its elements' errors in proportion.", "The states at the Fermi level are averaged over about 0.1 eV.", "A label such as Ag1 counts that element's sites, in the structure's order.", "The formation energy is relative to fcc Ag, fcc Au and tetragonal In.", "Our list of phases has no other structure of this formula, so none was compared."], "values": {"formation_energy_eV_per_atom": -0.065, "energy_above_hull_meV_per_atom": 54, "cohesive_energy_eV_per_atom": 3.08, "band_gap_eV": 0.0, "states_at_fermi_level_per_eV_per_atom": 0.27, "unenhanced_sommerfeld_coefficient_mJ_per_K2_per_mol_of_atoms": 0.63, "density_g_per_cm3": 13.16, "volume_Å3_per_atom": 17.93, "magnetic_order": "none", "formation_energy_with_spin_orbit_eV_per_atom": -0.064, "band_gap_with_spin_orbit_eV": 0.0, "states_at_fermi_level_with_spin_orbit_per_eV_per_atom": 0.27, "dimensions_of_bonding": 3, "is_polar": false, "nearest_neighbours_Å": {"Ag–Au": 2.9, "Au–In": 2.9}, "neighbours": {"Ag1": "4 Au (2 at 2.90, 1 at 2.91 and 1 at 3.00 Å), 6 Ag (2 at 2.90, 2 at 2.91 and 2 at 3.02 Å) and 2 In at 2.96 Å [cuboctahedron]", "Ag2": "5 Au (2 at 2.90, 1 at 2.93 and 2 at 2.95 Å), 6 Ag (2 at 2.90, 2 at 2.91 and 2 at 3.02 Å) and 1 In at 2.99 Å [cuboctahedron]", "Au1": "4 In at 2.90 Å, 6 Ag (4 at 2.95 and 2 at 3.00 Å) and 2 Au at 3.02 Å [cuboctahedron]", "Au2": "6 Ag (4 at 2.90, 1 at 2.91 and 1 at 2.93 Å) and 6 Au (2 at 2.90, 2 at 2.91 and 2 at 3.02 Å) [cuboctahedron]", "In": "4 Au at 2.90 Å, 6 Ag (4 at 2.96 and 2 at 2.99 Å) and 2 In at 3.02 Å [cuboctahedron]"}, "lowest_mixture_of_other_formulas": [{"formula": "Ag3Au", "space_group": "Pm-3m", "share_of_atoms": 0.4, "formation_energy_eV_per_atom": -0.059, "structure_is_from": "the Materials Project"}, {"formula": "Ag4Au3", "space_group": "Immm", "share_of_atoms": 0.35, "formation_energy_eV_per_atom": -0.074, "structure_is_from": "Alexandria"}, {"formula": "AuIn", "space_group": "Cmcm", "share_of_atoms": 0.25, "formation_energy_eV_per_atom": -0.28, "structure_is_from": "our own calculations"}], "energy_above_that_mixture_meV_per_atom": 54}, "structure": {"cell": {"a": 19.161, "b": 3.024, "c": 4.957, "beta": 92.89}, "sites": [["Ag", "4i", 0.1273, 0, 0.3768], ["Ag", "4i", 0.3733, 0, 0.1221], ["Au", "2a", 0, 0, 0], ["Au", "4i", 0.2498, 0, 0.7503], ["In", "2d", 0, 0.5, 0.5]], "relaxed_in": "r²SCAN", "before_relaxation": {"source": "a calculated one from the Alexandria database", "space_group": "C2/m", "cell": {"a": 19.369, "b": 3.116, "c": 4.929, "beta": 93.19}, "sites": [["Ag", "4i", 0.1277, 0, 0.3746], ["Ag", "4i", 0.3732, 0, 0.1235], ["Au", "2a", 0, 0, 0], ["Au", "4i", 0.2494, 0, 0.75], ["In", "2d", 0, 0.5, 0.5]]}}, "notes_on_the_results": {"notes": ["No lower state came from starting with parallel spins."]}, "run_times": {"relaxation_and_ground_state": ["The learned potential PET-MAD, first guess at the structure, which DFT may not use (8 atoms): 12 s on 4 vCPUs (AMD EPYC).", "r²SCAN single point, 2 runs (8 atoms): 8 s (64 k-points, spin-polarised) and 8 s (288 k-points, light settings) on 4 vCPUs (AMD EPYC).", "r²SCAN single point, 3 runs (8 atoms): from 8 s (288 k-points, spin-polarised, light settings) to 11 s (640 k-points) on 16 vCPUs (AMD EPYC), summing to 29 s.", "r²SCAN relaxation, 2 runs (8 atoms, 5 steps): 10 s (288 k-points) and 19 s (640 k-points) on 16 vCPUs.", "r²SCAN single point with band energies (8 atoms, 320 k-points, bands at 496 k-points): 17 s on 16 vCPUs (AMD EPYC).", "r²SCAN single point with density of states (8 atoms, 120 k-points, 960-point k-mesh for the density of states): 12 s on 16 vCPUs (AMD EPYC).", "r²SCAN+SOC single point with density of states (8 atoms, 120 k-points, 960-point k-mesh for the density of states): 36 s on 16 vCPUs (AMD EPYC).", "Together these used 35 vCPU-minutes."]}}